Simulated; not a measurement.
{"formula": "HgSO4", "space_group": "Pmn2_1", "property": "relaxed structure and ground state", "method": {"name": "HSEsol", "program": "dft", "in_general": "The crystal is relaxed with density functional theory in a plane-wave PAW code, using HSEsol, a hybrid of PBEsol with a quarter of exact exchange at short range, with spin. DFT starts from a learned potential's guess (PET-MAD or PET-OMat) where that lies near the starting structure, and from the starting structure too where the guess goes far. A few collinear magnetic orders are tried wherever a moment survives, and the relaxation keeps the starting symmetry unless such an order lowers it. All this is at 0 K, for perfectly ordered crystals, without zero-point energy, spin–orbit coupling, a Hubbard U or long-range dispersion forces. Here r²SCAN relaxes each crystal first and searches its magnetic orders. HSEsol then relaxes it again on a coarser k-mesh, and its energy is corrected to the usual mesh by the change that r²SCAN shows between the two. In HSE06, where we tested it, that leaves an error of about 2 meV per atom in an insulator, and up to 20 in a metal. Where both functionals give a crystal no moments and a gap of over 0.15 eV, and r²SCAN shows that the coarser mesh displaces its structure, that is corrected in the same way.", "caveats": ["HSEsol keeps HSE06's screening length, which HSE06's authors chose partly by its agreement with 13 solids' measured band gaps, and this crystal may have been among them."]}, "values": {"volume_Å3_per_atom": 12.54, "density_g_per_cm3": 6.55, "formation_energy_eV_per_atom": -1.157, "band_gap_eV": 3.29, "least_direct_gap_eV": 3.86, "magnetic_order": "none"}, "structure": {"cell": {"a": 6.539, "b": 4.773, "c": 4.823}, "sites": [["Hg", "2a", 0, 0.1702, 0], ["S", "2a", 0, 0.6763, 0.4871], ["O", "2a", 0, 0.3753, 0.4274], ["O", "2a", 0, 0.7117, 0.7884], ["O", "4b", 0.1788, 0.8148, 0.3575]], "relaxed_in": "HSEsol", "starting_structure": "a measured one from the Crystallography Open Database", "before_relaxation": {"space_group": "Pmn2_1", "cell": {"a": 6.572, "b": 4.778, "c": 4.812}, "sites": [["Hg", "2a", 0, 0.1724, 0], ["S", "2a", 0, 0.6745, 0.4944], ["O", "2a", 0, 0.3709, 0.432], ["O", "2a", 0, 0.7124, 0.7893], ["O", "4b", 0.1791, 0.8104, 0.3561]]}}, "measured": ["Measured at an unlisted temperature: a = 6.572 Å, b = 4.778 Å and c = 4.812 Å (Zeitschrift für Kristallographie 153, 121, 1980; COD 8103528). The relaxed volume is 0.4% smaller. In the measured cell, the relaxed fractional coordinates put every atom within 0.03 Å of its measured place."], "notes_on_the_results": {"notes": ["Relaxed HgSO₄: space group Pmn2_1, 12 atoms in the primitive cell, 12.54 Å³ per atom, 6.55 g/cm³", "Neighbours: Hg has 7 O at 2.21 to 2.78 Å [1 more O at 2.93 Å]. S has 4 O (1 at 1.46, 1 at 1.47 and 2 at 1.48 Å). O1 has 1 S at 1.47 Å and 1 Hg at 2.28 Å (S–O–Hg 127°). O2 has 1 S at 1.46 Å and 2 Hg at 2.41 and 2.78 Å. O3 has 1 S at 1.48 Å and 2 Hg at 2.21 and 2.69 Å.", "Formation energy: −1.157 eV per atom, from solid Hg (space group R-3m), orthorhombic S₈ (space group Fddd) and O₂ molecules.", "Magnetism: no moments.", "r²SCAN had relaxed the crystal to 12.85 Å³ per atom.", "Band gap (HSEsol): 3.29 eV, indirect, from the zone-boundary point k = (0.5, 0, 0.5) to Γ. The least direct gap is 3.86 eV, at Γ. On this structure r²SCAN's gap is 2.18 eV, and its least direct gap is 2.67 eV. Here k is in the reciprocal axes of the conventional cell."]}, "run_times": {"this_calculation": ["r²SCAN single point, 3 runs (12 atoms): from 6 s (32 k-points) to 15 s (240 k-points) on 4 vCPUs, summing to 30 s.", "r²SCAN relaxation, 3 runs (12 atoms): from 11 s (72 k-points, 3 steps) to 27 s (240 k-points, 2 steps) on 4 vCPUs, summing to 50 s.", "HSEsol relaxation (12 atoms, 32 k-points, 9 steps): 2.1 min on 16 vCPUs (AMD EPYC).", "r²SCAN single point with band energies, 5 runs (12 atoms, 72 k-points): from 8 s (bands at 20 k-points) to 20 s (bands at 103 k-points) on 4 vCPUs (AMD EPYC), summing to 55 s.", "HSEsol single point with band energies (12 atoms, 64 k-points, bands at 2 k-points): 27 s on 16 vCPUs (AMD EPYC).", "Together these used 50 vCPU-minutes."]}}